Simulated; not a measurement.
{"formula": "YScBiTe", "space_group": "R3m", "property": "magnetic ground state among collinear orders", "method": {"name": "r²SCAN+rVV10", "program": "dft", "known_error": "On metals with no moment on V to Ni or in an f shell in our tests, it told rightly whether a magnet has a net moment or is an antiferromagnet in 4 of 7, gave moments to 7 of 18 that have no magnetic order, and made weak magnets' moments several times too large. Its competing phases and elements may have used any of our builds. Put on one zero, their energies agreed within 0.13 meV per atom in nine of ten, but about one magnetic run in fifty ended in another state."}, "notes": ["The moments are spins alone, and a site's is that within a sphere whose radius is about 0.4 of its atom's shortest bond.", "The values with spin–orbit coupling rest on a further run, with no atom moved and the spins started along c. All the others leave it out.", "The polarisation is averaged over about 0.1 eV.", "r²SCAN+rVV10 can give a metal moments that are too large, or that the real one lacks, and can choose the wrong order."], "caution": "Some of these results are doubtful; see the notes after them.", "values": {"magnetic_order": "ferromagnetic", "kind_of_order_is_decided_in_this_method": false, "net_moment_μB_per_formula_unit": 0.71, "magnetisation_T": 0.073, "site_moments_μB": {"Y": 0.22, "Sc": 0.1}, "spin_polarisation_at_fermi_level_percent": 7, "with_spin_orbit": {"sizes_of_spin_moments_μB": {"Y": 0.22}, "net_spin_moment_μB_per_formula_unit": 0.69}, "without_it_on_the_same_k_points": {"sizes_of_spin_moments_μB": {"Y": 0.22}, "net_spin_moment_μB_per_formula_unit": 0.69}, "list_of_orders": [{"order": "spins opposed in all of the Y–Y pairs at 7.27 Å and none at 7.81 Å (0.2 μB on only half of the Y)", "energy_meV_per_magnetic_atom": -0.6}, {"order": "parallel spins", "energy_meV_per_magnetic_atom": 0}, {"order": "spins opposed in none of the Y–Y pairs at 7.27 Å and all at 7.81 Å", "energy_meV_per_magnetic_atom": 10.7}, {"order": "no moments", "energy_meV_per_magnetic_atom": 34}]}, "structure": {"cell": {"a": 4.195, "c": 22.27}, "sites": [["Y", "3a", 0, 0, 0], ["Sc", "3a", 0, 0, 0.1723], ["Bi", "3a", 0, 0, 0.5785], ["Te", "3a", 0, 0, 0.7581]], "relaxed_in": "r²SCAN+rVV10", "starting_structure": "a calculated one from the Alexandria database"}, "ground_state": {"method": "r²SCAN+rVV10", "program": "dft", "energy_above_hull_meV_per_atom": 80}, "notes_on_the_results": {"notes": ["By their coarse meshes of k-points, the list's energies can be several meV off.", "The magnetic order is undecided, since the lowest states are too close to rank with confidence. One of them has opposed spins and no net moment, and the values are for another.", "This is the lowest state found from six collinear starts. The list's distances and energies, per Y, are from rougher runs with fewer k-points, on the structure relaxed from parallel spins. With the full k-points, and relaxed only where that promised a gain, the best other state lies 0.8 meV per Y higher."]}}